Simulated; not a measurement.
{"formula": "Ca2PdF6", "space_group": "Cmce", "property": "Seebeck coefficient against doping and temperature", "of": {"carriers": "electrons"}, "method": {"name": "Boltzmann equation at a constant relaxation time, on HSE06's bands with spin–orbit coupling, as our own script fitted them to its levels and r²SCAN's", "program": "The DFT code and BoltzTraP2 26.3.1", "known_error": "In our only tests with gaps over 1 eV in r²SCAN, on three oxides and TiCoSb, whose gaps reach 2.2 eV, it fell short of all 14 measured coefficients, typically by a third. Our checks add no k-points between the lines that a note describes, so a value can occasionally be off by several times what they show, above all where many bands cross near an edge, as in a supercell."}, "notes": ["Each mass is that of one parabolic band with as many electrons and the same conductivity or Seebeck coefficient.", "The values without an axis are for grains of all orientations side by side.", "While one sign of carrier conducts, the coefficient depends on how the relaxation time changes with energy, and not on its length. The second set of values has scattering in proportion to the density of states, which in doped crystals missed measurements by more, nearly always falling short, and sometimes had the wrong sign.", "Doping only moves the Fermi level in the static crystal's bands, which is crude at 10²¹ per cm³. Phonon drag and polarons are left out, and whether the crystal can be so doped or so heated isn't calculated.", "The remaining notes are on the crystal's structure and ground state.", "In our tests on compounds of Rh, Ir, Pd, Pt or Au with oxygen or a halogen, the gap in r²SCAN was typically 30 to 50% narrower than HSE06's, which may itself be too wide."], "caution": "Some of these results are doubtful; see the notes after them.", "values": {"net_doping_per_cm3": [1e+18, 1e+19, 1e+20, 1e+21], "seebeck_coefficient_microvolt_per_K": {"300 K": [-832, -634, -435, -233], "600 K": [-838, -640, -441, -238], "900 K": [-839, -640, -442, -238]}, "seebeck_coefficient_with_scattering_by_density_of_states_microvolt_per_K": {"300 K": [-839, -640, -442, -242], "600 K": [-847, -648, -449, -247], "900 K": [-845, -647, -448, -245]}, "seebeck_coefficient_by_axis_microvolt_per_K": {"a": {"300 K": [null, null, null, null], "600 K": [null, null, null, null], "900 K": [null, null, null, null]}, "b": {"300 K": [-825, -627, -428, -226], "600 K": [-834, -635, -436, -234], "900 K": [-836, -637, -438, -235]}, "c": {"300 K": [-856, -658, -459, -256], "600 K": [-849, -651, -452, -249], "900 K": [-846, -647, -448, -245]}}, "conductivity_over_relaxation_time_1e18_per_ohm_m_s": {"300 K": [null, null, null, null], "600 K": [0.00032, 0.0032, 0.032, 0.3], "900 K": [0.00022, 0.0022, 0.022, 0.21]}, "conductivity_over_relaxation_time_by_axis_1e18_per_ohm_m_s": {"a": {"300 K": [null, null, null, null], "600 K": [null, null, null, null], "900 K": [null, null, null, null]}, "b": {"300 K": [0.00046, 0.0046, 0.045, 0.42], "600 K": [0.00024, 0.0024, 0.024, 0.22], "900 K": [0.00016, 0.0016, 0.016, 0.15]}, "c": {"300 K": [0.00054, 0.0054, 0.053, 0.52], "600 K": [0.00033, 0.0033, 0.033, 0.32], "900 K": [0.00024, 0.0024, 0.024, 0.23]}}, "fermi_level_above_the_conduction_band_bottom_eV": {"300 K": [-0.22, -0.16, -0.1, -0.04], "600 K": [-0.47, -0.35, -0.23, -0.11], "900 K": [-0.72, -0.54, -0.36, -0.18]}, "conductivity_mass_in_electron_masses": {"300 K": [null, null, null, null], "600 K": [89, 89, 89, 94], "900 K": [130, 130, 130, 140]}, "seebeck_mass_in_electron_masses": {"300 K": [14, 14, 14, 13], "600 K": [7.2, 7.2, 7.2, 6.6], "900 K": [4.8, 4.8, 4.8, 4.4]}, "highest_power_factor_over_relaxation_time_1e10_W_per_m_K2_s": {"300 K": null, "600 K": 1.7, "900 K": 1.2}, "doping_at_that_power_factor_per_cm3": {"300 K": null, "600 K": 1e+21, "900 K": 1e+21}, "seebeck_coefficient_at_that_power_factor_microvolt_per_K": {"300 K": null, "600 K": -238, "900 K": -238}, "gap_of_these_bands_eV": 3.76}, "structure": {"cell": {"a": 16.101, "b": 5.49, "c": 5.481}, "sites": [["Ca", "8d", 0.3332, 0, 0], ["Pd", "4a", 0, 0, 0], ["F", "8e", 0.25, 0.2357, 0.25], ["F", "16g", 0.0902, 0.1743, 0.8245]], "relaxed_in": "r²SCAN", "starting_structure": "a guess, made by putting other elements into another crystal's structure, and relaxing or resizing it with learned potentials"}, "ground_state": {"method": "r²SCAN", "program": "dft", "energy_above_hull_meV_per_atom": 10, "magnetic_order": "none"}, "notes_on_the_results": {"notes": ["The electrons are so heavy that they may hop rather than move in bands, which the calculation assumes.", "The bands are r²SCAN's, corrected by a fit to HSE06's own levels at 38 k-points. Near the edges the fit misses a point that is left out of it by about 7 meV, on average.", "The bands have a gap of 3.76 eV, against a gap of 1.80 eV in r²SCAN with spin–orbit coupling.", "Within 0.3 eV of their bottom, the conduction bands have minima at a point near k = (0.01, 0.51, 0.11) (one valley) and at the zone-boundary point k = (0.5, 0.5, 0.5) (one valley, 0.01 eV higher). Here k is in the reciprocal axes of the conventional cell. Valleys with a barrier of under 15 meV between them count as one. Where two bands cross, the interpolation can make the crossing look like a valley.", "The sums count the calculated bands' states within 1.2 eV of the band edges, with BoltzTraP2's limit on the Fermi function's argument (fd._FD_XMAX) set to 60. For the second set, our script finds the mean squared velocity at each energy in bins of 0.005 meV, on up to eight randomly shifted k-meshes.", "BoltzTraP2 interpolated the bands from 150 k-points that symmetry leaves distinct, and misses further points near the edges by about 1 meV. The crystal's lattice planes lie up to 8.1 Å apart, so each k-point near a band edge was put on a line of 16 across the zone, at right angles to those planes. As a check, the sums were repeated with lines of half as many, and with a Fourier series that is smoother from one line to the next, each time with other random shifts. That changes the given tables of Seebeck coefficients and conductivities by 5% or less, with a coefficient's size taken as at least 86 μV/K and at most 500. Any that it changes by over 5%, or doesn't give, is null, as is an axis's coefficient wherever its conductivity is. So is any mass or power factor that rests on one, or itself changes by over 10%, or whose best doping isn't settled.", "The highest power factor is sought among the dopings of 10¹⁷ to 10²¹ per cm³ that give the coefficient the carriers' own sign, and leave the Fermi level within 0.5 eV of the gap. At 600 and 900 K it is still rising at one of those limits."]}, "run_times": {"this_property": ["r²SCAN+SOC single point with band energies, 4 runs (18 atoms, 36 k-points): from 22 s (bands at 8 k-points) to 48 s (bands at 40 k-points) on 16 vCPUs (Intel Xeon), summing to 2.4 min.", "Gaussian-process model of a hybrid's correction to the bands, 3 runs: 1 to 2 s each on 4 vCPUs (AMD EPYC), summing to 4 s.", "HSE06+SOC single point with band energies, 4 runs (18 atoms, 3×3×3 k-mesh, light settings): from 43 s (bands at 6 k-points) to 2.5 min (bands at 9 k-points) on 32 vCPUs, summing to 5.2 min.", "r²SCAN+SOC single point with band energies, 2 runs (18 atoms, 36 k-points, bands at 57 k-points): 31 to 45 s each on 16 vCPUs (Intel Xeon).", "BoltzTraP2, band interpolation and Boltzmann transport, 3 runs (18 atoms, 10 bands): from 10 s to 15 s (both of those: 150 irreducible k-points) on 4 vCPUs (AMD EPYC), summing to 35 s.", "BoltzTraP2, band interpolation and search for valleys (18 atoms, 10 bands, 42 irreducible k-points): 2 s on 4 vCPUs (AMD EPYC).", "Together these used 3.8 vCPU-hours."]}}